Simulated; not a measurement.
{"property": "core-level binding energies and their shifts (XPS)", "surface": "bare TiN(100)", "species": "What this step leaves on the surface.", "step": "Dissociative adsorption, on bare TiN(100): SiMe₃(NMe₂) dissociates at its bond to NMe₂", "equation": "SiMe₃(NMe₂) → SiMe₃* + NMe₂*", "notation": "A star marks what is bound to the surface. Me is methyl and NMe₂ is dimethylamido.", "molecules": ["SiMe₃(NMe₂), (dimethylamino)trimethylsilane (DMATMS)"], "series": ["Core levels after a step on several surfaces: SiMe₃(NMe₂) dissociates at its bond to NMe₂, changing the surface", "Core levels after a step on bare TiN(100): SiMe₃L dissociates at its bond to L, changing the ligand L", "Core levels after a step on bare TiN(100): a precursor of Si dissociates at its bond to NMe₂, changing the rest of the precursor"], "slab": "The slab was cut from the bulk crystal, with 4 atomic layers. The lowest 2 are held at the bulk's places. Here its cell has 52 Ti, 53 N, Si, 5 C and 15 H in all, on 1.16 nm², which makes 0.86 of the added species per nm².", "definition": "A binding energy is the energy that takes one electron out of that atom's core shell, with the other electrons relaxed and the nuclei held, as in the main line of an X-ray photoelectron spectrum (XPS). It counts from the Fermi level. For a shift from a gas, the clean face's work function is added. A shift is this line less the other, so that a positive one is a higher binding energy. Its initial-state part is the change in the depth of the shell's Kohn–Sham level without a hole, and its final-state part is the rest, which is negative where the hole is better screened. Satellites, multiplets and vibrations are left out.", "method": "Plane-wave PAW DFT in VASP 6.6.1, in r²SCAN, RPBE and PBEsol, all on that one structure, with a cutoff of 450 eV, real-space projectors, Gaussian smearing of 0.15 eV, a Γ-centred 3×3 mesh, and the Coulomb kernel cut off across the vacuum. The PAW files are Ti_sv, N_GW, Si_GW, C and H. Each energy is the difference of two self-consistent total energies, with and without the hole (ΔSCF). The hole is spherical and has no spin, and the rest of the core is frozen. The runs have no spin. The electron goes to the Fermi level. Our own classical correction, for a charge and its mirror image with the calculated dipole, takes out the repulsion of the hole's periodic images. Charges are Bader's, from critic2, and count the hole's own. They're only a rough guide to a shift, since a hole makes its atom's basin swell, and the border between two atoms of one element moves easily. So a species' gain of Bader electrons overstates what the hole draws from the slab, most of all where its atom is bonded to the surface. A bond here is a distance within about 0.4 Å of the sum of two covalent radii. For H that is 0.3 Å, so a line's fragment may be named without an H that bridges to the surface.", "scale": "The calculation gives only differences, so each functional is made to match one measured line of each element, which no shift depends on: Si 2p3/2 at 107.1 eV in SiH4 gas (our estimate from the 107.3 eV that Ozaki et al., 2016 give for Si 2p, which we take for the doublet's centre); N 1s at 405.52 eV in NH3 gas (as given by Jana and Herbert, 2023); C 1s at 290.84 eV in CH4 gas (as given by Wang and Chong, 2025); Ti 2p3/2 at 453.8 eV from the Fermi level in titanium (as given by the X-Ray Data Booklet).", "known_errors": "Our lab check was on faces of metals, clean and with atoms or small molecules. r²SCAN missed 19 measured shifts of the substrate's own top atoms by 0.07 eV on average, or 20% of their mean size (RPBE by 0.06 eV and PBEsol by 0.06 eV), and by 0.1 at most, and had the right sign in 15 of the 15 of 0.2 eV or more. It missed 34 binding energies by 0.20 eV on average, or 0.05% (RPBE by 0.26 eV and PBEsol by 0.27 eV), and by 0.7 at most. In a change of those from one species or surface to another it missed by 0.29 eV, or 23% of the changes' mean size. That met our own marks. It had no case like this one, with such a species on this sort of substrate, so these values' errors may be larger. The scale of Ti is set in a metallic crystal, and carries over to other materials less well. On such scales r²SCAN's binding energies of gases were off from measurements by -0.1 to +0.1 eV for Sn, -1.2 to -0.3 eV for Ti, -1.1 to -0.3 eV for Cr, +0.3 to +0.4 eV for Fe and +0.2 to +0.9 eV for Co (at most 0.3%), and no other element was tested. A distance between such a line and another element's has that error too, and shifts between like compounds should be surer. On the molecules by which we chose the PAW files, r²SCAN's shifts differed on average from those of all-electron PySCF, whose whole core relaxes, by 0.18 eV for Si (7%; 6 molecules; 0.11 eV in the final-state part alone), 0.04 eV for N (1%; 8 molecules; 0.02 eV in the final-state part alone), 0.05 eV for C (1%; 10 molecules; 0.03 eV in the final-state part alone) and 0.09 eV for Ti (3%; 3 molecules; 0.10 eV in the final-state part alone). In tests on Al, Cu or Ru, a line moved by 0.02 eV on average and 0.07 at most with the holes twice as far apart, at the same coverage (6 holes, in PBEsol); by 0.01 eV on average and 0.02 at most with a finer k-mesh (6 holes, in PBEsol); by 0.04 eV on average and 0.14 at most with a cutoff of 600 eV and exact projectors (6 holes, in r²SCAN). At the top of a tall species the holes' distance moved one by 0.11 eV. No thicker slab of a metal was tested. No shift of a surface species from a free molecule was checked against measurements, and such a one also has the error of the face's vacuum level. The lines are for this coverage, and include the field of the species in the other cells. In three PBEsol tests outside metals, a quarter of the coverage moved a line by 0.14 to 0.37 eV, or 14 to 27% of the species' change to the vacuum level. A line also depends on its structure: bonds 0.02 Å shorter moved one molecule's Hf 4f by 0.22 eV.", "substrate": {"about": "Its own lines are of a hole in a supercell of 128 atoms of the bulk crystal, at the slab's calculated lattice. The scales' crystals have lattices of their own, so even a pure metal's line can differ a little from the one that sets its scale.", "binding_energy_eV": {"Ti 2p3/2": {"r²SCAN": 454.73, "RPBE": 454.75, "PBEsol": 454.76}, "N 1s": {"r²SCAN": 397.22, "RPBE": 397.22, "PBEsol": 397.43}}, "clean_face's_work_function_eV": {"r²SCAN": 2.71, "RPBE": 2.63, "PBEsol": 2.91}, "work_function_with_the_species_in_r²SCAN_eV": 2.57}, "lines": [{"line": "Si 2p3/2", "atom": "Si1", "which_is": "Si in C3H9Si, bonded to 3 C, and to N of the surface", "atoms_like_it_with_itself": 1, "bond_lengths_ang": {"C": [1.88, 1.88, 1.89], "surface N": [1.75]}, "height_over_the_clean_face's_outermost_heavy_atom_ang": 2.0, "doubt": "With a hole in every cell the work function is under 2 eV, so the species probably draws too many electrons. In one such test, putting the holes twice as far apart cut those by 30%, and the line by 0.11 eV.", "binding_energy_eV": {"r²SCAN": 101.69, "RPBE": 101.56, "PBEsol": 101.51}, "shifts": [{"from": "free SiMe3(NMe2)'s Si bonded to N and 3 C", "eV": {"r²SCAN": -1.46, "RPBE": -1.6, "PBEsol": -1.44}, "initial-state_part_in_r²SCAN_eV": 0.65, "final-state_part_in_r²SCAN_eV": -2.11}], "in_r²SCAN": {"bader_charge_without_and_with_the_hole_e": [2.83, 2.08], "species'_gain_of_bader_electrons_with_the_hole": 0.69, "correction_for_the_hole's_images_already_included_eV": -0.03}}, {"line": "N 1s", "atom": "N2", "which_is": "N in C2H6N, bonded to 2 C, and to Ti of the surface", "atoms_like_it_with_itself": 1, "bond_lengths_ang": {"C": [1.44, 1.44], "surface Ti": [1.97]}, "height_over_the_clean_face's_outermost_heavy_atom_ang": 2.1, "doubt": "With a hole in every cell the work function is under 2 eV, so the species probably draws too many electrons. In one such test, putting the holes twice as far apart cut those by 30%, and the line by 0.11 eV.", "binding_energy_eV": {"r²SCAN": 397.98, "RPBE": 397.94, "PBEsol": 398.05}, "shifts": [{"from": "the substrate's own line", "eV": {"r²SCAN": 0.76, "RPBE": 0.72, "PBEsol": 0.62}, "initial-state_part_in_r²SCAN_eV": -0.3, "final-state_part_in_r²SCAN_eV": 1.06}, {"from": "free SiMe3(NMe2)'s N bonded to 2 C and Si", "eV": {"r²SCAN": -3.04, "RPBE": -3.13, "PBEsol": -2.93}, "initial-state_part_in_r²SCAN_eV": -0.41, "final-state_part_in_r²SCAN_eV": -2.63}], "in_r²SCAN": {"bader_charge_without_and_with_the_hole_e": [-1.23, -1.19], "species'_gain_of_bader_electrons_with_the_hole": 0.5, "correction_for_the_hole's_images_already_included_eV": -0.04}}, {"line": "C 1s", "atom": "C3", "which_is": "C in C3H9Si, bonded to 3 H and Si", "atoms_like_it_with_itself": 3, "bond_lengths_ang": {"H": [1.09, 1.09, 1.1], "Si": [1.88]}, "height_over_the_clean_face's_outermost_heavy_atom_ang": 2.9, "doubt": "With a hole in every cell the work function is under 2 eV, so the species probably draws too many electrons. In one such test, putting the holes twice as far apart cut those by 30%, and the line by 0.11 eV.", "binding_energy_eV": {"r²SCAN": 285.38, "RPBE": 285.28, "PBEsol": 285.22}, "shifts": [{"from": "free SiMe3(NMe2)'s C bonded to 3 H and Si", "eV": {"r²SCAN": -1.58, "RPBE": -1.75, "PBEsol": -1.61}, "initial-state_part_in_r²SCAN_eV": 0.47, "final-state_part_in_r²SCAN_eV": -2.05}], "in_r²SCAN": {"bader_charge_without_and_with_the_hole_e": [-0.74, -1.46], "species'_gain_of_bader_electrons_with_the_hole": 0.53, "range_of_the_like_atoms'_initial-state_shifts_from_this_one_eV": [-0.15, 0.07], "correction_for_the_hole's_images_already_included_eV": -0.02}}, {"line": "C 1s", "atom": "C4", "which_is": "C in C2H6N, bonded to 3 H and N", "atoms_like_it_with_itself": 2, "bond_lengths_ang": {"H": [1.1, 1.1, 1.11], "N": [1.44]}, "height_over_the_clean_face's_outermost_heavy_atom_ang": 2.9, "doubt": "With a hole in every cell the work function is under 2 eV, so the species probably draws too many electrons. In one such test, putting the holes twice as far apart cut those by 30%, and the line by 0.11 eV.", "binding_energy_eV": {"r²SCAN": 286.27, "RPBE": 286.16, "PBEsol": 286.09}, "shifts": [{"from": "free SiMe3(NMe2)'s C bonded to 3 H and N", "eV": {"r²SCAN": -2.19, "RPBE": -2.3, "PBEsol": -2.15}, "initial-state_part_in_r²SCAN_eV": -0.05, "final-state_part_in_r²SCAN_eV": -2.14}], "in_r²SCAN": {"bader_charge_without_and_with_the_hole_e": [0.39, -0.74], "species'_gain_of_bader_electrons_with_the_hole": 0.55, "correction_for_the_hole's_images_already_included_eV": -0.04}}, {"line": "Ti 2p3/2", "atom": "Ti5", "which_is": "surface Ti bonded to 5 N, and to N of the species", "atoms_like_it_with_itself": 1, "bond_lengths_ang": {"N": [2.11, 2.11, 2.15, 2.16, 2.28], "species N": [1.97]}, "height_over_the_clean_face's_outermost_heavy_atom_ang": 0.2, "binding_energy_eV": {"r²SCAN": 455.19, "RPBE": 455.14, "PBEsol": 455.11}, "shifts": [{"from": "the substrate's own line", "eV": {"r²SCAN": 0.46, "RPBE": 0.38, "PBEsol": 0.35}, "initial-state_part_in_r²SCAN_eV": 0.43, "final-state_part_in_r²SCAN_eV": 0.03}], "in_r²SCAN": {"bader_charge_without_and_with_the_hole_e": [1.96, 1.58], "correction_for_the_hole's_images_already_included_eV": 0.0}}, {"line": "N 1s", "atom": "N6", "which_is": "surface N bonded to 5 Ti, and to Si of the species", "atoms_like_it_with_itself": 1, "bond_lengths_ang": {"Ti": [2.23, 2.25, 2.26, 2.26, 2.43], "species Si": [1.75]}, "height_over_the_clean_face's_outermost_heavy_atom_ang": 0.3, "binding_energy_eV": {"r²SCAN": 397.61, "RPBE": 397.55, "PBEsol": 397.73}, "shifts": [{"from": "the substrate's own line", "eV": {"r²SCAN": 0.39, "RPBE": 0.33, "PBEsol": 0.29}, "initial-state_part_in_r²SCAN_eV": 0.08, "final-state_part_in_r²SCAN_eV": 0.31}], "in_r²SCAN": {"bader_charge_without_and_with_the_hole_e": [-2.09, -1.67], "correction_for_the_hole's_images_already_included_eV": 0.0}}], "agreement_of_the_functionals": {"shifts_whose_sign_they_agree_on": 7, "shifts_whose_sign_they_disagree_on": 0, "their_mean_span": "0.14 eV, or 10% of the shifts' mean size"}, "clean_face's_top_atoms'_binding_energies_in_r²SCAN_eV": ["N bonded to 5 Ti, 0.0 Å deep: 396.83", "Ti bonded to 5 N, 0.2 Å deep: 454.80", "N bonded to 6 Ti, 2.2 Å deep: 397.44", "Ti bonded to 6 N, 2.2 Å deep: 454.55"], "structure": {"about": "In Å, with z along the outward normal. The atoms with lines are numbered, and the rest of the species and the slab's nearest atoms follow.", "cell_ang": [[10.77, 0.0, 0.0], [0.0, 10.77, 0.0], [0.0, 0.0, 21.0]], "atoms": ["Si1 0.00 0.00 0.00", "N2 -1.16 -4.42 0.10", "C3 0.93 1.36 0.91", "C4 -0.29 -5.23 0.91", "Ti5 -1.15 -4.41 -1.87", "N6 0.12 0.18 -1.74", "H 2.00 1.36 0.68", "H 0.55 2.36 0.67", "H 0.82 1.21 1.99", "C -1.78 0.08 0.63", "H -2.16 1.10 0.65", "H -1.76 -0.30 1.65", "H -2.54 -0.55 0.13", "C 0.70 -1.64 0.62", "H 0.44 -1.69 1.68", "H 1.79 -1.68 0.54", "H 0.27 -2.56 0.19", "C -2.20 -3.84 0.90", "H 0.59 -5.56 0.34", "H -0.79 -6.13 1.30", "H 0.09 -4.67 1.78", "H -2.80 -3.13 0.31", "H -1.80 -3.28 1.76", "H -2.90 -4.60 1.30", "N -3.22 -4.80 -2.07", "N -0.71 -6.47 -2.05", "N -1.55 -2.30 -2.05", "N 0.96 -3.97 -2.06", "Ti -0.30 2.33 -2.19", "Ti 2.28 0.61 -2.19", "Ti -2.06 -0.24 -2.16", "Ti 0.54 -2.00 -2.16", "N -1.13 -4.38 -4.16", "Ti 0.11 0.17 -4.17", "N -4.04 -0.65 -2.03", "Ti -3.62 -2.74 -2.19", "Ti 1.37 -6.02 -2.19", "N 2.61 -1.48 -2.04", "N -2.38 1.84 -2.04", "Ti -2.80 -6.87 -2.19", "N 1.77 2.67 -2.04", "Ti -3.17 -4.78 -4.21", "Ti -0.72 -6.43 -4.20", "Ti 0.91 -3.96 -4.19", "Ti -1.53 -2.32 -4.17", "N 2.18 0.59 -4.18", "N -1.95 -0.24 -4.18", "N -0.30 2.25 -4.18"]}, "run_times": ["the ground state of a slab in VASP, in PBEsol and then RPBE and then r²SCAN (126 atoms): 1,916 s on 16 vCPUs (Intel Xeon).", "a core hole of a slab in VASP, in PBEsol and then RPBE and then r²SCAN, 6 runs (126 atoms): 1,941 to 4,608 s each on 16 vCPUs (AMD EPYC, Intel Xeon)."]}